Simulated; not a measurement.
{"material": "amorphous SiO₂/largely crystalline HfO₂ with an oxide layer of 75% Lu and 25% Nb", "family": "dipole layers between amorphous silica and largely crystalline hafnia", "design": {"dopant": "Lu", "codopant": "Nb", "share": 25}, "added_cations_1e14_per_cm2": {"Lu": 5.44, "Nb": 1.81}, "method": "Learned potentials made this structure. NEP89 quenched the two films, and PET-MAD relaxed them, and then, with every mass set to 25 u, melted the middle of the stack at 5000 K, held it at 3200 K for 4.5 ps, cooled it to 1400 K in 9 ps and then to 100 K, and relaxed it. r²SCAN at 500 eV (PAW, Γ point, dipole correction) then relaxed it for up to 12 steps, towards 0.12 eV/Å. Atoms tagged 0 stayed where the potentials put them, and those tagged 2 moved as one body. The undoped stacks' and crystalline oxides' values were calculated beforehand in the DFT code, with the same PAW files. A threshold shift is the vacuum step of a blank, which is the same stack with a layer of HfO₂, less this stack's.", "check_against_measurements": "This method missed its check: for six elements, differences between mean shifts were 0.32 V off, where 0.25 was allowed and predicting no change gives 0.44. That supports a large change's direction, and not its size. The other quantities are unchecked. No measured shift was compared for Lu. No measured shift was compared for Nb.", "limits": "There is no silicon channel, gate metal or fixed charge, and the layer was put at the interface by hand. The potentials have no explicit long-range electrostatics. PET-MAD's energies favour large dipoles more than r²SCAN's do, so it probably exaggerates differences between layers. The slab's free faces can set its gap. The melt's height is fixed by an assumed volume for each oxide, which the added thickness mostly repeats.", "note": "This is one small glass. Its step scatters from glass to glass by 0.6 to 1.2 V, depending on the layer, so only the mean of many is a prediction. A state's shares are as the DFT code divides it among the atoms, and another division would give other shares.", "zero_of_the_shifts": "The blank only adds HfO₂ to HfO₂, which should shift nothing, yet its vacuum step lies 0.26 ± 0.05 V from that of the stack with no layer, for an unknown cause. So the zero of these shifts is unsure by about that much, and those from the blank were mostly more negative than the measured ones. This layer's mean shift is negative from the blank and positive from the stack with no layer, so the calculation doesn't show which way it moves a threshold.", "threshold_shift_of_all_cells_V": {"mean": -0.088, "standard_error": 0.078, "cells": 126, "mean_from_the_stack_with_no_layer": 0.186}, "r2SCAN": {"vacuum_step_hafnia_less_silica_eV": -1.213, "slab_gap_eV": 4.09, "highest_filled_state_shares": {"O": 0.9, "Si": 0.0, "Hf": 0.03, "Lu": 0.06, "Nb": 0.01}, "lowest_empty_state_shares": {"O": 0.34, "Si": 0.02, "Hf": 0.01, "Lu": 0.02, "Nb": 0.62}, "threshold_shift_V": -0.489, "largest_force_left_eV_per_angstrom": 0.111, "dopants": {"Lu": {"effective_coordination_number": 5.47, "oxygen_bond_angstrom": 2.212, "share_of_its_oxygens_on_Si": 0.37, "share_of_its_oxygens_on_Hf": 0.52}, "Nb": {"effective_coordination_number": 4.47, "oxygen_bond_angstrom": 1.905, "share_of_its_oxygens_on_Si": 0.3, "share_of_its_oxygens_on_Hf": 0.3}}, "Si_O_Si_bridges": 43, "oxygens_on_one_Si": 10, "O_O_bonds": 0}, "structure_from_the_learned_potentials": {"cell_angstrom": [10.5, 10.5, 29.0], "elements": "O O O O O Si Si Si Si O Si Si O O O O O O O O Si Si O O Si Si O O O O Si O O Si Si O O Si O O Si Si Si Si O Si O O O O O O Si Si O O O Si O O O O O Si O O O O O Si O O Hf O Hf Hf Hf Hf O O O O O O O O O O O Hf O O O O O O O O O O O O O O Hf Hf Hf O O O O O Hf Hf Hf O O O O O Hf Hf Hf Hf Hf Hf O Hf O Hf Hf O O O O O Hf Hf O O Hf O O O O O O Lu Lu Nb O O O Lu O O Lu Nb O O Lu O O O O Lu", "tags": "0110100111100100111001010110001111000011111110111000011100000000001110012211112111212112212221211212122112122121212112121221222211221111212221121111111111111111111111", "positions_angstrom": [[1.5, 6.109, 8.468], [0.357, 1.02, 11.505], [9.87, 9.001, 11.645], [9.453, 1.032, 5.141], [1.406, 8.391, 9.538], [4.208, 8.184, 6.146], [9.647, 2.476, 5.936], [9.933, 5.37, 15.666], [9.556, 7.423, 11.309], [3.697, 9.486, 10.432], [7.704, 4.0, 9.397], [3.072, 6.487, 8.335], [7.533, 4.379, 7.838], [9.457, 3.789, 12.469], [8.498, 3.562, 5.523], [2.8, 2.696, 7.46], [2.172, 1.569, 9.71], [0.916, 3.651, 10.776], [6.556, 5.005, 13.048], [9.347, 2.106, 7.499], [7.524, 4.675, 6.251], [10.112, 4.512, 11.248], [7.769, 8.031, 7.58], [2.498, 2.233, 12.257], [6.704, 9.218, 7.61], [0.42, 7.313, 8.747], [4.403, 3.99, 11.801], [3.265, 4.152, 5.376], [8.193, 6.123, 5.867], [9.105, 8.671, 5.34], [1.457, 2.126, 11.048], [8.244, 0.655, 11.768], [9.348, 0.214, 9.567], [7.102, 1.532, 11.033], [9.963, 10.041, 5.653], [0.976, 9.902, 5.133], [5.645, 8.907, 6.425], [2.952, 1.328, 8.325], [5.808, 0.612, 10.792], [7.211, 10.374, 16.136], [5.994, 4.192, 11.771], [2.748, 8.152, 10.524], [9.628, 0.048, 11.147], [3.616, 3.131, 12.988], [0.043, 6.102, 11.757], [2.338, 2.895, 5.904], [8.097, 7.068, 11.936], [3.545, 6.87, 9.844], [6.5, 4.65, 10.305], [3.351, 7.867, 7.5], [0.69, 3.065, 5.772], [9.98, 10.101, 7.275], [4.397, 5.188, 6.014], [4.95, 10.223, 9.738], [5.914, 9.14, 9.03], [6.74, 2.724, 12.101], [5.934, 4.643, 5.811], [2.359, 10.478, 5.748], [3.961, 5.355, 7.583], [3.424, 9.337, 5.326], [2.252, 0.192, 7.38], [2.692, 1.472, 5.154], [4.458, 0.77, 8.589], [8.807, 7.499, 6.473], [10.143, 7.243, 7.336], [4.354, 6.725, 5.399], [9.62, 7.254, 9.716], [9.114, 4.566, 9.953], [7.571, 2.37, 9.695], [9.003, 0.622, 8.056], [7.481, 0.161, 7.627], [2.395, 7.784, 12.031], [3.871, 5.031, 23.438], [5.021, 3.28, 23.863], [8.153, 8.625, 19.862], [5.451, 3.452, 18.263], [0.127, 6.82, 18.591], [0.207, 10.244, 18.375], [10.271, 3.29, 23.867], [7.14, 2.566, 15.712], [9.242, 6.856, 20.122], [1.438, 3.356, 20.135], [2.579, 3.288, 23.814], [9.13, 1.82, 17.896], [5.342, 5.031, 22.049], [9.19, 3.163, 19.962], [6.727, 6.767, 20.199], [5.341, 8.533, 22.046], [10.268, 10.289, 23.862], [4.703, 8.068, 15.591], [7.826, 10.287, 23.812], [7.868, 8.537, 21.855], [5.342, 1.534, 22.044], [1.63, 4.992, 17.999], [2.576, 10.284, 23.809], [6.722, 10.279, 20.191], [4.287, 8.223, 17.854], [2.62, 1.54, 21.854], [4.283, 3.001, 16.637], [2.619, 8.538, 21.85], [9.517, 8.504, 18.338], [5.018, 10.283, 23.859], [5.016, 6.781, 23.861], [6.802, 5.003, 18.23], [5.618, 6.754, 18.448], [1.207, 10.29, 22.336], [2.632, 1.537, 19.762], [7.87, 5.036, 21.857], [10.267, 6.786, 23.863], [1.489, 8.57, 18.224], [7.824, 6.79, 23.812], [8.539, 5.388, 14.735], [6.46, 3.284, 22.337], [7.877, 1.583, 19.705], [1.21, 3.29, 22.338], [1.47, 10.285, 20.204], [4.232, 5.239, 17.946], [7.871, 1.539, 21.856], [4.037, 6.797, 19.91], [7.828, 3.287, 23.814], [2.866, 5.074, 19.656], [3.869, 8.532, 23.435], [9.119, 8.536, 23.44], [8.109, 5.018, 19.827], [6.456, 6.783, 22.338], [9.122, 5.036, 23.441], [2.575, 6.788, 23.805], [3.874, 1.533, 23.438], [1.323, 1.543, 18.203], [0.049, 3.324, 18.384], [6.458, 10.285, 22.337], [0.091, 8.538, 22.05], [3.926, 3.176, 19.558], [6.658, 3.313, 20.188], [9.234, 10.468, 19.771], [4.609, 10.034, 16.002], [9.123, 1.539, 23.441], [2.93, 8.544, 19.603], [0.092, 1.542, 22.05], [2.62, 5.033, 21.852], [1.205, 6.787, 22.334], [6.345, 1.615, 18.208], [9.634, 5.08, 18.558], [0.09, 5.037, 22.048], [4.615, 2.161, 13.744], [6.951, 8.469, 18.266], [5.725, 7.75, 13.809], [8.374, 8.452, 16.485], [2.908, 4.775, 16.167], [8.554, 1.218, 16.094], [10.113, 3.892, 16.363], [0.798, 5.612, 14.837], [6.245, 7.104, 16.323], [2.132, 6.221, 13.396], [3.265, 6.736, 15.214], [8.443, 8.074, 14.417], [8.068, 3.405, 13.909], [7.353, 6.856, 13.687], [9.803, 6.697, 16.624], [2.976, 4.281, 13.946], [5.288, 1.504, 15.514], [1.523, 6.717, 20.132], [9.229, 1.638, 14.488], [9.847, 10.214, 16.514], [3.862, 10.436, 19.361], [5.552, 10.095, 18.093]]}, "structure_after_r2SCAN": {"cell_angstrom": [10.5, 10.5, 29.0], "elements": "O O O O O Si Si Si Si O Si Si O O O O O O O O Si Si O O Si Si O O O O Si O O Si Si O O Si O O Si Si Si Si O Si O O O O O O Si Si O O O Si O O O O O Si O O O O O Si O O Hf O Hf Hf Hf Hf O O O O O O O O O O O Hf O O O O O O O O O O O O O O Hf Hf Hf O O O O O Hf Hf Hf O O O O O Hf Hf Hf Hf Hf Hf O Hf O Hf Hf O O O O O Hf Hf O O Hf O O O O O O Lu Lu Nb O O O Lu O O Lu Nb O O Lu O O O O Lu", "tags": "0110100111100100111001010110001111000011111110111000011100000000001110012211112111212112212221211212122112122121212112121221222211221111212221121111111111111111111111", "positions_angstrom": [[1.5, 6.109, 8.468], [0.338, 1.034, 11.5], [9.833, 9.035, 11.634], [9.453, 1.032, 5.141], [1.404, 8.4, 9.523], [4.208, 8.184, 6.146], [9.647, 2.476, 5.936], [9.535, 5.569, 15.731], [9.495, 7.472, 11.274], [3.695, 9.481, 10.437], [7.641, 4.011, 9.402], [3.072, 6.487, 8.335], [7.533, 4.379, 7.838], [9.341, 3.862, 12.534], [8.498, 3.562, 5.523], [2.8, 2.696, 7.46], [2.165, 1.605, 9.711], [0.822, 3.663, 10.814], [6.397, 5.116, 12.942], [9.347, 2.106, 7.499], [7.524, 4.675, 6.251], [10.014, 4.518, 11.29], [7.769, 8.031, 7.58], [2.442, 2.261, 12.277], [6.704, 9.218, 7.61], [0.427, 7.318, 8.739], [4.259, 4.06, 11.759], [3.265, 4.152, 5.376], [8.193, 6.123, 5.867], [9.105, 8.671, 5.34], [1.426, 2.15, 11.049], [8.214, 0.711, 11.766], [9.329, 0.23, 9.567], [7.05, 1.571, 11.048], [9.963, 10.041, 5.653], [0.976, 9.902, 5.133], [5.645, 8.907, 6.425], [2.952, 1.328, 8.325], [5.788, 0.607, 10.806], [6.802, 10.577, 15.922], [5.85, 4.232, 11.71], [2.736, 8.156, 10.516], [9.592, 0.089, 11.151], [3.458, 3.29, 12.998], [-0.064, 6.139, 11.791], [2.338, 2.895, 5.904], [8.001, 7.184, 11.84], [3.538, 6.876, 9.845], [6.389, 4.652, 10.243], [3.351, 7.867, 7.5], [0.69, 3.065, 5.772], [9.98, 10.101, 7.275], [4.397, 5.188, 6.014], [4.946, 10.218, 9.739], [5.917, 9.141, 9.032], [6.619, 2.778, 12.082], [5.934, 4.643, 5.811], [2.359, 10.478, 5.748], [3.961, 5.355, 7.583], [3.424, 9.337, 5.326], [2.252, 0.192, 7.38], [2.692, 1.472, 5.154], [4.458, 0.77, 8.589], [8.807, 7.499, 6.473], [10.143, 7.243, 7.336], [4.354, 6.725, 5.399], [9.621, 7.263, 9.698], [9.033, 4.592, 9.99], [7.528, 2.386, 9.701], [9.003, 0.622, 8.056], [7.481, 0.161, 7.627], [2.338, 7.807, 12.019], [3.104, 5.265, 23.511], [4.254, 3.514, 23.935], [7.421, 8.836, 19.926], [4.779, 3.695, 18.374], [-0.56, 7.054, 18.675], [-0.497, 10.495, 18.5], [9.504, 3.524, 23.939], [6.846, 2.751, 15.695], [8.517, 7.075, 20.19], [0.694, 3.586, 20.217], [1.812, 3.522, 23.886], [8.584, 1.895, 17.965], [4.575, 5.266, 22.122], [8.451, 3.371, 19.976], [5.993, 7.045, 20.265], [4.574, 8.767, 22.119], [9.501, 10.523, 23.934], [4.349, 8.27, 15.32], [7.059, 10.522, 23.885], [7.101, 8.771, 21.928], [4.575, 1.769, 22.116], [0.995, 5.174, 18.048], [1.81, 10.519, 23.882], [5.97, 10.521, 20.248], [3.571, 8.523, 18.144], [1.854, 1.774, 21.927], [3.79, 3.242, 16.642], [1.852, 8.773, 21.922], [8.814, 8.729, 18.418], [4.251, 10.518, 23.932], [4.249, 7.016, 23.934], [6.12, 5.248, 18.329], [4.89, 7.02, 18.53], [0.44, 10.524, 22.409], [1.921, 1.769, 19.858], [7.103, 5.27, 21.93], [9.5, 7.02, 23.935], [0.784, 8.795, 18.353], [7.058, 7.024, 23.885], [8.253, 5.597, 14.651], [5.693, 3.518, 22.41], [7.177, 1.784, 19.745], [0.443, 3.524, 22.411], [0.705, 10.543, 20.288], [3.573, 5.465, 18.023], [7.104, 1.773, 21.928], [3.313, 6.958, 20.039], [7.061, 3.521, 23.886], [2.153, 5.286, 19.742], [3.102, 8.767, 23.508], [8.352, 8.771, 23.513], [7.424, 5.246, 19.893], [5.689, 7.018, 22.41], [8.356, 5.27, 23.514], [1.808, 7.023, 23.878], [3.107, 1.768, 23.51], [0.685, 1.765, 18.266], [-0.613, 3.535, 18.446], [5.691, 10.519, 22.409], [-0.676, 8.773, 22.123], [3.201, 3.394, 19.608], [5.922, 3.504, 20.247], [8.497, 10.669, 19.89], [4.202, 10.165, 16.039], [8.356, 1.773, 23.514], [2.218, 8.75, 19.721], [-0.674, 1.776, 22.123], [1.853, 5.268, 21.925], [0.438, 7.022, 22.406], [5.692, 1.838, 18.16], [8.963, 5.296, 18.632], [-0.676, 5.272, 22.121], [4.49, 2.438, 13.843], [6.271, 8.74, 18.29], [5.486, 7.823, 13.689], [7.788, 8.668, 16.503], [2.397, 4.985, 16.212], [8.196, 1.35, 16.044], [9.529, 4.082, 16.414], [0.487, 5.719, 15.016], [5.589, 7.34, 16.421], [1.764, 6.323, 13.398], [2.905, 6.919, 15.179], [8.1, 8.212, 14.428], [7.845, 3.556, 13.926], [7.159, 6.988, 13.534], [9.293, 6.896, 16.658], [2.682, 4.442, 13.853], [4.981, 1.698, 15.664], [0.795, 6.923, 20.215], [8.974, 1.78, 14.491], [9.359, 10.319, 16.556], [3.135, 10.691, 19.536], [4.789, 10.304, 18.246]]}, "run_times": ["melt and quench of 2 cells with the learned potential PET-MAD, 64 runs (166 atoms): 3,004 to 6,030 s each on 4 vCPUs (AMD EPYC).", "r²SCAN relaxation, 127 runs (166 atoms): 113 to 1,209 s each on 16 vCPUs (AMD EPYC, Intel Xeon).", "HSE06 single point, 4 runs (166 atoms): 428 to 587 s each on 16 vCPUs (AMD EPYC)."]}